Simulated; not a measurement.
{"formula": "Ti2Fe21B6", "space_group": "Fm-3m", "property": "orbital make-up of the electronic states", "method": {"name": "r²SCAN, with Löwdin's projections of the states", "program": "our DFT code", "known_error": "In our tests on 61 crystals, our DFT code and VASP agreed within 0.05 eV on a centre and 1 point on a share nine times in ten, but another choice of orbitals often changes a share by 10 to 60% of itself, and typically moves a centre by 0.1 eV, or by 0.3 for an early metal's d and 0.7 for a metal's p."}, "notes": ["Our DFT code projects the states on free atoms' orbitals, made orthogonal by Löwdin's method, and our own script averages over energy, so counts and shares are approximate.", "A shell's centre is the mean energy of the middle 80% of its filled states, over all its element's atoms, and its marks are the means around their 10% and 90% points. Its count includes its share of the bonds, so a formally empty shell has one too.", "Energies are from the Fermi level, and states are counted down to −12 eV, or −17 for Ti 3d and B 2p. A shell may have gaps between its marks, so its centre is a mean and needn't be a level. Weight in a distant band can pull a mark far out, and the centre too.", "Densities of states are of both spins, and are converged to about 5%, except beside narrow peaks and in dips. Those at the Fermi level are averaged over about 0.1 eV, so beside a steep edge they take in its tail.", "The rest of the states lies in shells that aren't named, such as most elements' outer s, or in no orbital, as between the atoms. Most metals' empty p shells aren't projected on, so their neighbours' counts and shares take in part of that weight.", "The remaining notes are on the crystal's structure and ground state.", "r²SCAN puts the magnetic metals Cr, Fe and Co too low in energy beside many of their compounds, so one that has been made can seem unstable, most of all where that element is among its competing phases.", "r²SCAN can give a metal moments that are too large, or that the real one lacks, and can choose the wrong order."], "structure": {"cell": {"a": 10.712}, "sites": [["Ti", "8c", 0.25, 0.25, 0.25], ["Fe", "4a", 0, 0, 0], ["Fe", "32f", 0.3843, 0.3843, 0.3843], ["Fe", "48h", 0, 0.1721, 0.1721], ["B", "24e", 0.2733, 0, 0]], "relaxed_in": "r²SCAN", "starting_structure": "a calculated one from the Alexandria database"}, "values": {"filled_shells": {"Ti 3d": {"electrons_per_atom": 2.9, "centre_eV": -2.1, "lower_mark_eV": -4.3, "upper_mark_eV": -0.6}, "Fe 3d": {"electrons_per_atom": 6.7, "centre_eV": -2.82, "lower_mark_eV": -5.0, "upper_mark_eV": -1.0}, "B 2p": {"electrons_per_atom": 3.0, "centre_eV": -4.35, "lower_mark_eV": -6.5, "upper_mark_eV": -1.5}}, "states_at_the_fermi_level_per_eV_per_atom": 0.63, "mean_states_per_eV_per_atom_in_ranges_from_the_fermi_level": {"−1.5 to 0 eV": 0.76, "−0.3 to 0 eV": 0.52, "0 to 0.3 eV": 0.58, "0 to 1.5 eV": 0.72}, "shares_at_the_fermi_level_percent": {"Fe 3d": 76, "B 2p": 7, "Ti 3d": 5, "the rest": 11}, "states_at_the_fermi_level_per_eV_per_atom_of_its_element": {"Ti 3d": 0.47, "Fe 3d": 0.66, "B 2p": 0.21}}, "ground_state": {"method": "r²SCAN", "program": "our DFT code", "energy_above_hull_meV_per_atom": 75, "magnetic_order": "ferrimagnetic"}, "notes_on_the_results": {"notes": ["Within 1.5 eV of the Fermi level the density of states, per eV and atom and averaged over about 0.1 eV, is highest (1.32) at −1.30 eV. Within 1.5 eV of the Fermi level it is lowest (0.45) at +0.85 eV."]}, "run_times": {"this_property": ["Our DFT code, r²SCAN single point with density of states (29 atoms, 6×6×6 k-mesh, 11×11×11 k-mesh for the density of states, spin-polarised): 98 s on 16 vCPUs (Intel Xeon)."]}}